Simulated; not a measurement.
{"material": "HfRu on GaN(0001)", "family": "contacts to nitride semiconductors", "design": {"semiconductor": "GaN", "face": "(0001)", "contact": "HfRu"}, "name": "HfRu on GaN(0001)", "semiconductor": "GaN", "semiconductor_face": "(0001)", "contact": "HfRu", "contact_structure": "relaxed from COD 1538250", "contact_space_group": "Pm-3m", "spin": "none, so any magnetic order is left out", "terminating_element": null, "segregated_element": null, "method": "Periodic cells of alternating semiconductor and contact, each with two interfaces and its own orientation of the contact, which takes the strain. The learned potential PET-MAD chose each cell's endings and arrangement. Our DFT code then relaxed all but the semiconductor's middle in r²SCAN (PAW, 480 eV). A barrier joins r²SCAN's Fermi level to the bulk's HSE06 band edges through the electrostatic potential in that middle, with spin–orbit coupling in the valence edge. It is the named face's, and the interface energy is the mean of that face's and the opposite one's. The interface energy is against the bulk semiconductor and the strained contact, whose strain energy is the learned potential's, at the chemical potentials given, which are in the middle of any range that is left free, and against the pure element for any added atoms. That with no reservoir has each cell at the potentials that favour it least, of those that the two crystals allow. A relaxation has settled once its forces are under 0.12 eV/Å and the next step promises under 0.03 eV, or once they are under 0.35 eV/Å and two steps have gained under 0.03 eV.", "check_against_measurements": {"summary": "This method failed its comparison with measurements on such contacts. Against published electron barriers of 13 contacts on GaN and AlN, it was 1.16 eV off (root mean square), though studies of n-type and p-type layers differ by more than that among themselves. Within one study, the difference between two contacts was 1.00 eV off, which is worse than the 0.42 eV of predicting none. AlGaN₂, BN, most compounds and interface energies are unchecked. That comparison came before the search was made to favour stoichiometric faces, and a rerun of most of its cases was still worse than predicting none. The calculated gaps of GaN and AlN are 3.15 and 5.61 eV, against a measured 3.43 (Liu et al., MRS Proceedings) and 6.02 (Physical Review B 82, 075208, 2010). So these values are this method's, and aren't known to be a real contact's.", "properties": {}}, "notes": ["with one cell, the barrier is that of the arrangement found, and another search could give a different one", "on this polar face the barrier is rough, as the potential's slope in the semiconductor's middle is followed in a straight line to the face", "every interface is clean and at 0 K; the search lets the outer 3 to 4 Å of each crystal mix, which for a reactive metal can take up most or all of the contact, as that may be only 11 Å thick", "the search is short and can miss the lowest arrangement, and the barriers have no image lowering or band bending", "the k-mesh is shifted to leave out the zone's centre, so states at a band's very edge aren't sampled; a negative barrier means that the Fermi level lies in the band, and its size is rough", "VASP supplied the band edges' small steps from the k-mesh to the true extrema, and the spin–orbit shift", "in choosing the cells, any more or less N than a stoichiometric face has was priced at whichever end of the semiconductor's range of chemical potentials favours it least", "the search could add or remove outer atoms, so the element that meets the contact needn't be the one that usually ends this face"], "electron_barrier_eV": 0.69, "hole_barrier_eV": 2.47, "hse06_band_gap_eV": 3.15, "interface_energy_J_per_m2": 1.99, "interface_energy_with_no_reservoir_J_per_m2": 2.67, "values_are": "means over the cells", "cells_without_a_result": 0, "barrier_standard_error_eV": 0.27, "barrier_standard_error_is": "from the 0.27 eV by which such a contact's cells usually scatter", "chemical_potentials_against_the_elements_eV": {"Ga": -0.65, "N": -0.65, "Hf": -0.86, "Ru": -0.86}, "cells": [{"contact_face": "(111)", "contact_strains_percent": [6.6, 6.6], "area_angstrom2": 61.6, "formula": "Ga56Hf24N60Ru21", "electron_barrier_eV": 0.69, "hole_barrier_eV": 2.47, "interface_energy_J_per_m2": 1.99, "rough_electron_barrier_at_the_opposite_face_eV": 1.4, "depth_of_the_deepest_atom_whose_bonding_differs_from_the_bulks_angstrom": 5.2, "k_mesh": [4, 4, 1], "largest_force_eV_per_angstrom": 0.225, "relaxation_settled": true, "thickest_mixed_layer_angstrom": 0.0, "contact_atoms": 45, "contact_atoms_over_3.6_angstrom_from_the_semiconductors": 26, "structure_from_the_learned_potential": {"lattice_angstrom": [[-1.594, 8.284, 0.0], [-6.377, -5.523, 0.0], [-0.517, 0.327, 35.007]], "species": ["Ru", "Ru", "Ru", "Hf", "Hf", "Hf", "Ru", "Ru", "Ru", "Hf", "Hf", "Hf", "N", "N", "N", "N", "N", "N", "N", "Ga", "Ga", "Ga", "Ga", "Ga", "Ga", "N", "N", "N", "N", "N", "N", "N", "Ga", "Ga", "Ga", "Ga", "Ga", "Ga", "Ga", "N", "N", "N", "N", "N", "N", "N", "Ga", "Ga", "Ga", "Ga", "Ga", "Ga", "Ga", "N", "N", "N", "N", "N", "N", "N", "Ga", "Ga", "Ga", "Ga", "Ga", "Ga", "Ga", "N", "N", "N", "N", "N", "N", "N", "Ga", "Ga", "Ga", "Ga", "Ga", "Ga", "Ga", "N", "N", "N", "N", "N", "N", "N", "Ga", "Ga", "Ga", "Ga", "Ga", "Ga", "Ga", "N", "N", "N", "N", "N", "N", "N", "Ga", "Ga", "Ga", "Ga", "Ga", "Ga", "Ga", "Ga", "Ga", "N", "N", "Ga", "N", "N", "Ga", "N", "Ga", "N", "N", "Ga", "Ga", "Ga", "N", "N", "Hf", "N", "Hf", "Hf", "N", "Ru", "Ru", "Ru", "Hf", "Hf", "Hf", "Ru", "Ru", "Ru", "Hf", "Hf", "Hf", "Ru", "Ru", "Ru", "Hf", "Hf", "Hf", "Ru", "Ru", "Ru", "Hf", "Hf", "Hf", "Ru", "Ru", "Ru", "Hf", "Hf", "Hf"], "cartesian_positions_angstrom": [[-7.096, -1.362, -14.826], [-5.457, 3.279, -14.7], [-2.29, -0.455, -14.679], [-7.592, 1.366, -13.902], [-4.349, -2.116, -13.872], [-2.887, 2.26, -13.797], [-0.308, 1.458, -13.164], [-3.17, 5.07, -13.032], [-4.909, 0.238, -12.902], [-7.099, -1.511, -12.237], [-5.844, 3.727, -12.062], [-1.719, -0.803, -11.534], [-7.762, 2.881, -11.148], [-3.447, 0.185, -11.027], [-3.188, 5.523, -10.8], [-6.422, -0.071, -10.749], [-4.703, -2.837, -10.734], [-1.559, 2.854, -10.64], [-4.808, 2.843, -10.563], [-3.192, 1.888, -10.124], [-4.747, -0.938, -10.122], [-6.395, 1.749, -10.063], [-6.376, -3.68, -10.048], [-1.718, 4.723, -9.849], [-4.666, 4.756, -9.849], [-4.776, -0.927, -8.168], [-3.186, 1.833, -8.16], [-6.395, 1.829, -8.143], [-6.366, -3.7, -8.126], [-1.59, -0.923, -8.128], [-1.607, 4.618, -7.99], [-4.755, 4.624, -7.985], [-3.142, -0.022, -7.518], [-4.776, 2.741, -7.474], [-0.047, -0.033, -7.485], [-1.605, 2.733, -7.46], [-4.796, -2.75, -7.444], [-6.342, -0.0, -7.446], [-3.184, 5.619, -7.375], [-4.79, -2.754, -5.508], [-6.366, 0.0, -5.511], [-3.193, 0.004, -5.536], [-4.785, 2.754, -5.525], [0.009, 0.003, -5.52], [-1.594, 2.752, -5.516], [-3.185, 5.528, -5.453], [-6.376, -3.687, -4.867], [-1.587, 4.597, -4.866], [-4.769, -0.913, -4.865], [-6.379, 1.844, -4.868], [-1.595, -0.902, -4.866], [-3.192, 1.833, -4.872], [-4.785, 4.598, -4.868], [-6.377, -3.682, -2.917], [-1.594, 4.602, -2.917], [-4.783, -0.92, -2.917], [-6.377, 1.841, -2.917], [-1.594, -0.92, -2.917], [-3.188, 1.841, -2.917], [-4.783, 4.602, -2.917], [-4.783, -2.761, -2.277], [-6.377, 0.0, -2.277], [-3.188, 0.0, -2.277], [-4.783, 2.761, -2.277], [0.0, 0.0, -2.277], [-1.594, 2.761, -2.277], [-3.188, 5.522, -2.277], [-4.783, -2.761, -0.32], [-6.377, 0.0, -0.32], [-3.188, 0.0, -0.32], [-4.783, 2.761, -0.32], [0.0, 0.0, -0.32], [-1.594, 2.761, -0.32], [-3.188, 5.522, -0.32], [-6.377, -3.682, 0.32], [-1.594, 4.602, 0.32], [-4.783, -0.92, 0.32], [-6.377, 1.841, 0.32], [-1.594, -0.92, 0.32], [-3.188, 1.841, 0.32], [-4.783, 4.602, 0.32], [-6.377, -3.682, 2.277], [-1.594, 4.602, 2.277], [-4.783, -0.92, 2.277], [-6.377, 1.841, 2.277], [-1.594, -0.92, 2.277], [-3.188, 1.841, 2.277], [-4.783, 4.602, 2.277], [-4.783, -2.761, 2.917], [-6.377, 0.0, 2.917], [-3.188, 0.0, 2.917], [-4.783, 2.761, 2.917], [0.0, 0.0, 2.917], [-1.594, 2.761, 2.917], [-3.188, 5.522, 2.917], [-4.766, -2.746, 4.917], [-6.393, -0.049, 4.913], [-3.208, 0.002, 4.912], [-4.763, 2.739, 4.91], [0.037, 0.029, 4.801], [-1.641, 2.772, 4.898], [-3.193, 5.542, 4.872], [-6.402, -3.656, 5.427], [-1.654, 4.607, 5.574], [-4.778, -0.912, 5.559], [-6.384, 1.813, 5.425], [-1.585, -0.903, 5.524], [-3.183, 1.816, 5.592], [-4.746, 4.596, 5.509], [-4.849, -2.916, 7.954], [-0.404, -0.21, 7.485], [-6.479, -3.769, 7.377], [-6.54, 1.767, 7.39], [-4.983, 2.664, 8.031], [-1.711, 4.574, 7.553], [-4.774, 4.528, 7.46], [-6.527, -0.011, 8.114], [-4.795, -0.951, 7.699], [-1.528, 2.754, 8.206], [-3.214, 1.772, 7.695], [-1.523, -1.035, 8.954], [-3.174, -0.032, 8.482], [-3.3, 5.236, 8.683], [-6.074, 4.44, 10.144], [-6.749, -0.001, 10.144], [-1.386, 2.948, 10.177], [-7.854, 1.931, 10.369], [-5.637, 2.55, 10.023], [-5.111, -1.365, 10.367], [-3.435, 2.572, 10.547], [-3.778, 0.321, 10.348], [-3.983, 5.386, 11.401], [-0.514, 1.601, 11.462], [-5.463, 0.983, 11.515], [-1.368, 4.512, 11.844], [-2.707, -0.146, 12.129], [-5.953, 3.546, 12.514], [-1.707, 7.228, 13.112], [-4.97, -1.842, 13.067], [-3.354, 2.631, 13.158], [-3.814, 5.438, 13.993], [-5.492, 0.738, 14.081], [-0.711, 1.799, 13.987], [-1.242, 4.493, 14.871], [-2.794, -0.106, 14.908], [-6.0, 3.59, 15.015], [-4.935, -1.946, 15.776], [-1.763, 7.27, 15.785], [-3.336, 2.662, 15.82], [-3.874, 5.422, 16.701], [-5.469, 0.817, 16.738], [-0.69, 1.743, 16.689], [-1.206, 4.507, 17.561], [-2.825, -0.101, 17.61], [-5.998, 3.579, 17.637], [-4.931, -1.928, 18.484], [-1.747, 7.259, 18.508], [-3.353, 2.654, 18.525], [-3.868, 5.424, 19.372], [-5.45, 0.823, 19.448], [-0.695, 1.745, 19.354]]}, "structure_relaxed_in_r2scan": {"lattice_angstrom": [[-1.594, 8.284, 0.0], [-6.377, -5.523, 0.0], [-0.436, 0.287, 35.07]], "species": ["Ru", "Ru", "Ru", "Hf", "Hf", "Hf", "Ru", "Ru", "Ru", "Hf", "Hf", "Hf", "N", "N", "N", "N", "N", "N", "N", "Ga", "Ga", "Ga", "Ga", "Ga", "Ga", "N", "N", "N", "N", "N", "N", "N", "Ga", "Ga", "Ga", "Ga", "Ga", "Ga", "Ga", "N", "N", "N", "N", "N", "N", "N", "Ga", "Ga", "Ga", "Ga", "Ga", "Ga", "Ga", "N", "N", "N", "N", "N", "N", "N", "Ga", "Ga", "Ga", "Ga", "Ga", "Ga", "Ga", "N", "N", "N", "N", "N", "N", "N", "Ga", "Ga", "Ga", "Ga", "Ga", "Ga", "Ga", "N", "N", "N", "N", "N", "N", "N", "Ga", "Ga", "Ga", "Ga", "Ga", "Ga", "Ga", "N", "N", "N", "N", "N", "N", "N", "Ga", "Ga", "Ga", "Ga", "Ga", "Ga", "Ga", "Ga", "Ga", "N", "N", "Ga", "N", "N", "Ga", "N", "Ga", "N", "N", "Ga", "Ga", "Ga", "N", "N", "Hf", "N", "Hf", "Hf", "N", "Ru", "Ru", "Ru", "Hf", "Hf", "Hf", "Ru", "Ru", "Ru", "Hf", "Hf", "Hf", "Ru", "Ru", "Ru", "Hf", "Hf", "Hf", "Ru", "Ru", "Ru", "Hf", "Hf", "Hf", "Ru", "Ru", "Ru", "Hf", "Hf", "Hf"], "cartesian_positions_angstrom": [[-7.095, -1.313, -14.928], [-5.527, 3.253, -14.742], [-2.369, -0.446, -14.757], [-7.679, 1.371, -13.997], [-4.399, -2.154, -13.945], [-2.965, 2.33, -13.884], [-0.364, 1.505, -13.417], [-3.09, 5.048, -13.114], [-4.937, 0.161, -12.934], [-7.132, -1.555, -12.293], [-6.144, 3.705, -12.004], [-1.668, -0.817, -11.476], [-7.805, 2.838, -10.896], [-3.43, 0.156, -11.042], [-3.198, 5.52, -10.806], [-6.408, -0.077, -10.773], [-4.731, -2.844, -10.719], [-1.569, 2.862, -10.62], [-4.842, 2.838, -10.641], [-3.216, 1.89, -10.166], [-4.753, -0.946, -10.134], [-6.383, 1.724, -10.016], [-6.419, -3.667, -9.986], [-1.707, 4.721, -9.883], [-4.681, 4.711, -9.908], [-4.775, -0.931, -8.163], [-3.194, 1.839, -8.174], [-6.381, 1.821, -8.1], [-6.369, -3.691, -8.075], [-1.593, -0.916, -8.113], [-1.605, 4.625, -8.009], [-4.757, 4.615, -8.02], [-3.146, -0.014, -7.528], [-4.771, 2.745, -7.473], [-0.046, -0.036, -7.479], [-1.618, 2.743, -7.466], [-4.781, -2.75, -7.449], [-6.342, -0.012, -7.441], [-3.19, 5.614, -7.402], [-4.784, -2.755, -5.504], [-6.367, -0.005, -5.501], [-3.195, 0.006, -5.531], [-4.782, 2.757, -5.519], [0.01, 0.001, -5.506], [-1.599, 2.756, -5.514], [-3.187, 5.526, -5.461], [-6.377, -3.685, -4.875], [-1.592, 4.598, -4.87], [-4.769, -0.914, -4.868], [-6.377, 1.843, -4.872], [-1.597, -0.905, -4.875], [-3.193, 1.832, -4.875], [-4.783, 4.598, -4.871], [-6.377, -3.682, -2.917], [-1.594, 4.602, -2.917], [-4.783, -0.92, -2.917], [-6.377, 1.841, -2.917], [-1.594, -0.92, -2.917], [-3.188, 1.841, -2.917], [-4.783, 4.602, -2.917], [-4.783, -2.761, -2.277], [-6.377, 0.0, -2.277], [-3.188, 0.0, -2.277], [-4.783, 2.761, -2.277], [0.0, 0.0, -2.277], [-1.594, 2.761, -2.277], [-3.188, 5.522, -2.277], [-4.783, -2.761, -0.32], [-6.377, 0.0, -0.32], [-3.188, 0.0, -0.32], [-4.783, 2.761, -0.32], [0.0, 0.0, -0.32], [-1.594, 2.761, -0.32], [-3.188, 5.522, -0.32], [-6.377, -3.682, 0.32], [-1.594, 4.602, 0.32], [-4.783, -0.92, 0.32], [-6.377, 1.841, 0.32], [-1.594, -0.92, 0.32], [-3.188, 1.841, 0.32], [-4.783, 4.602, 0.32], [-6.377, -3.682, 2.277], [-1.594, 4.602, 2.277], [-4.783, -0.92, 2.277], [-6.377, 1.841, 2.277], [-1.594, -0.92, 2.277], [-3.188, 1.841, 2.277], [-4.783, 4.602, 2.277], [-4.783, -2.761, 2.917], [-6.377, 0.0, 2.917], [-3.188, 0.0, 2.917], [-4.783, 2.761, 2.917], [0.0, 0.0, 2.917], [-1.594, 2.761, 2.917], [-3.188, 5.522, 2.917], [-4.768, -2.747, 4.911], [-6.392, -0.052, 4.901], [-3.207, 0.002, 4.9], [-4.763, 2.739, 4.903], [0.045, 0.032, 4.783], [-1.637, 2.771, 4.894], [-3.196, 5.54, 4.866], [-6.4, -3.668, 5.437], [-1.656, 4.608, 5.578], [-4.776, -0.915, 5.567], [-6.391, 1.812, 5.42], [-1.579, -0.898, 5.531], [-3.183, 1.814, 5.594], [-4.75, 4.595, 5.521], [-4.857, -2.918, 7.985], [-0.423, -0.23, 7.503], [-6.482, -3.778, 7.381], [-6.548, 1.755, 7.366], [-5.0, 2.654, 8.03], [-1.714, 4.574, 7.556], [-4.781, 4.52, 7.472], [-6.528, -0.013, 8.13], [-4.792, -0.951, 7.681], [-1.53, 2.754, 8.206], [-3.226, 1.783, 7.677], [-1.492, -1.011, 9.007], [-3.167, -0.021, 8.479], [-3.299, 5.248, 8.704], [-6.096, 4.427, 10.163], [-6.752, -0.018, 10.158], [-1.401, 2.926, 10.175], [-7.838, 1.926, 10.39], [-5.634, 2.549, 9.973], [-5.073, -1.338, 10.408], [-3.442, 2.562, 10.56], [-3.754, 0.327, 10.364], [-4.02, 5.406, 11.402], [-0.535, 1.571, 11.46], [-5.461, 1.006, 11.525], [-1.401, 4.52, 11.823], [-2.696, -0.118, 12.172], [-5.962, 3.561, 12.558], [-1.69, 7.242, 13.129], [-4.944, -1.785, 13.094], [-3.369, 2.628, 13.171], [-3.785, 5.455, 14.007], [-5.491, 0.731, 14.091], [-0.724, 1.829, 13.976], [-1.238, 4.502, 14.862], [-2.785, -0.097, 14.929], [-5.987, 3.609, 15.055], [-4.912, -1.964, 15.79], [-1.752, 7.299, 15.791], [-3.326, 2.667, 15.834], [-3.859, 5.425, 16.693], [-5.449, 0.838, 16.747], [-0.668, 1.748, 16.64], [-1.185, 4.528, 17.532], [-2.805, -0.118, 17.618], [-5.969, 3.562, 17.672], [-4.893, -1.932, 18.461], [-1.716, 7.239, 18.471], [-3.329, 2.655, 18.5], [-3.827, 5.393, 19.378], [-5.428, 0.794, 19.461], [-0.683, 1.763, 19.263]]}}], "notes_on_the_results": {"notes": ["the search could add or remove atoms at the chemical potentials given, as if from a reservoir, and the interface energy includes what that gained; had the two crystals been their only source, with pure elements left over, the same cells would give 2.67 J/m², or less if those elements reacted in turn"]}, "run_times": ["structure search with the learned potential PET-MAD (161 atoms): 569 s on 16 vCPUs (Intel Xeon).", "r²SCAN relaxation in our DFT code (161 atoms): 926 s on 16 vCPUs (Intel Xeon).", "r²SCAN single point in our DFT code (161 atoms): 1,399 s on 16 vCPUs (Intel Xeon)."]}